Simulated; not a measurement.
{"formula": "Sr4BiPO", "space_group": "I4mm", "property": "band gap", "method": {"name": "HSE06, without phonons or spin–orbit coupling, but for the values that name the coupling", "program": "dft", "known_error": "In our tests on 56 compounds of Tl, Pb or Bi, HSE06 without spin–orbit coupling missed the measured gap by 0.5 eV on average, and was usually too wide."}, "notes": ["The change that spin–orbit coupling makes to the gap is from HSE06 made self-consistent with it.", "In our tests on 16 gaps under 4 eV, HSE06 with the coupling was 0.2 eV narrower than measured on average, and it can be 1 eV narrower in an ionic crystal.", "Coordinates of k are in the reciprocal axes of the conventional cell."], "structure": {"cell": {"a": 4.863, "c": 17.161}, "sites": [["Sr", "2a", 0, 0, 0], ["Sr", "2a", 0, 0, 0.3554], ["Sr", "4b", 0, 0.5, 0.1578], ["Bi", "2a", 0, 0, 0.8043], ["P", "2a", 0, 0, 0.5336], ["O", "2a", 0, 0, 0.142]], "relaxed_in": "r²SCAN+rVV10", "starting_structure": "a calculated one from the Alexandria database"}, "values": {"band_gap_eV": 1.67, "gap_type": "indirect", "valence_top_at": "Γ", "conduction_bottom_at": "zone-boundary point k = (0, 0, 1)", "least_direct_gap_eV": 1.71, "least_direct_gap_at": "zone-boundary point k = (0, 0, 1)", "band_gap_with_spin_orbit_eV": 1.21, "least_direct_gap_with_spin_orbit_eV": 1.24}, "ground_state": {"method": "r²SCAN+rVV10", "program": "dft", "energy_above_hull_meV_per_atom": 3, "band_gap_eV": 1.41, "band_gap_with_spin_orbit_eV": 1.0, "magnetic_order": "none"}, "run_times": {"this_property": ["HSE06 single point (7 atoms, 72 k-points): 12 s on 16 vCPUs (AMD EPYC).", "HSE06 single point with band energies (7 atoms, 25 k-points, bands at 1 k-point): 18 s on 16 vCPUs (Intel Xeon).", "HSE06+SOC single point with band energies (7 atoms, 25 k-points, bands at 1 k-point): 98 s on 16 vCPUs (AMD EPYC).", "Together these used 34 vCPU-minutes."]}}